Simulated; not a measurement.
{"material": "amorphous Hf₀.₇Dy₀.₃O₁.₈₅ on 4H-SiC", "family": "amorphous insulators on GaN and silicon carbide", "design": {"channel": "4H-SiC", "host": "Hf", "guest": "Dy", "share": 0.3, "nitrogen": 0}, "what": "one periodic stack of amorphous Hf₀.₇Dy₀.₃O₁.₈₅ and 4H-SiC(0001), with two interfaces", "formula": "Dy10Hf23C120H24O73Si120", "method": "Quenched from the melt with the learned potential PET-MAD, and partly relaxed in r²SCAN (our DFT code) with the channel's inner planes held. The barriers use this stack's line-up, HSE06 edges for the channel, and dielectric-dependent PBE0 edges for the vibrating glass. The channel is two mirrored halves, whose backs are capped with hydrogen and face each other across a gap.", "check_against_measurements": {"summary": "Barriers for holes were compared with 18 photoemission values from three groups, mostly of simple oxides on GaN. A change of insulator within one group's values was 0.63 eV off, against 1.03 eV for predicting no change, but among the metal oxides alone it was hardly better than predicting no change. Barriers for electrons failed the same check (1.6 eV off, no better than no change), and oxynitrides, the interface's own dipole and the other properties are unchecked.", "properties": {"barrier for holes": {"bar": "missed, with an error in a change of 0.63 eV, where 0.5 was allowed and predicting no change gives 1.03", "least_change_taken_as_resolved": "0.65 eV"}}, "failed": {"barrier for electrons": "an error in a change of 1.63 eV, against a bar of 0.50 and 1.60 for predicting no change"}}, "known_limit": "Against 12 measured cases on GaN and SiC, ten of this method's conduction edges were within about 0.8 eV, as often high as low. MgO's was about 3 eV too low, and that of an oxide of Al and Ti 1.5 eV too high. So a change in the barrier for electrons between insulators was no better than predicting none. Where our DFT code holds a lanthanide's 4f shell in the core, it uses pslibrary's PAW files with an added f projector. That projector was set by agreement with VASP, so a repeat in VASP isn't wholly independent.", "caveats": ["The learned potential treated Dy as Y. DFT has Dy with its 4f shell in the core, so the edges leave out any 4f levels.", "By our own rule, a cell is partly crystallised if its cations' strongest Bragg peak is over half a perfect crystal's. Glassy ones have 0.15 to 0.4 of it, and some lie between.", "The hybrid's gaps of these glasses can miss those of real films by about 2 eV either way. Silica's is 9.9 eV against a measured 8.9 (Afanas'ev and Stesmans, 2000), and MgO's barriers on GaN are 2.3 eV for holes and 0.1 for electrons, against a measured 1.2 and 2.8 (Supardan and colleagues, 2019)."], "against_photoemission": "This very pair wasn't compared. In the check's HfO₂ on 4H-SiC, the insulator's conduction edge over the channel's valence edge is 0.23 eV above one group's measured value, and the barrier for holes is 0.57 eV above one group's measured value. This design may miss by another amount.", "quench_ps": 13.8, "partly_crystallised": false, "strongest_bragg_peak_of_the_cations": 0.432, "barriers_ev": {"electrons": 0.469, "holes": 2.493}, "r2scan_gap_at_one_k_point_ev": 2.973, "largest_force_left_ev_angstrom": 0.116, "structure_from_learned_potential": {"lattice_angstrom": [[9.228, 5.328, 0.0], [-9.228, 5.328, 0.0], [0.0, 0.0, 44.026]], "sites_fractional": [["Si", 0.9951, 0.4994, 0.6243], ["Si", 0.1618, 0.8348, 0.6232], ["Si", 0.991, 0.9988, 0.6223], ["Si", 0.1671, 0.3381, 0.6223], ["Si", 0.331, 0.6671, 0.6232], ["Si", 0.3262, 0.1657, 0.6235], ["Si", 0.4978, 0.4994, 0.6224], ["Si", 0.6612, 0.8331, 0.6218], ["Si", 0.4988, 0.0027, 0.6229], ["Si", 0.6615, 0.3353, 0.6223], ["Si", 0.8273, 0.6668, 0.6224], ["Si", 0.8313, 0.1695, 0.6227], ["C", 0.1627, 0.6671, 0.6098], ["C", 0.3301, 0.0001, 0.6091], ["C", 0.1606, 0.1669, 0.6088], ["C", 0.332, 0.5023, 0.608], ["C", 0.4957, 0.8345, 0.6085], ["C", 0.4936, 0.3309, 0.6082], ["C", 0.6635, 0.6674, 0.6077], ["C", 0.8283, 0.0016, 0.6082], ["C", 0.665, 0.1683, 0.6085], ["C", 0.8312, 0.5017, 0.6087], ["C", 0.9961, 0.834, 0.6085], ["C", 0.9985, 0.3356, 0.6089], ["Si", 0.1658, 0.6666, 0.566], ["Si", 0.3329, 0.0001, 0.5657], ["Si", 0.1657, 0.1668, 0.5656], ["Si", 0.3331, 0.5005, 0.5654], ["Si", 0.4991, 0.8334, 0.5654], ["Si", 0.4985, 0.3325, 0.5655], ["Si", 0.6662, 0.6666, 0.5652], ["Si", 0.8326, 0.0005, 0.5653], ["Si", 0.6663, 0.1667, 0.5655], ["Si", 0.8333, 0.5004, 0.5656], ["Si", 0.9995, 0.8334, 0.5654], ["Si", 0.9997, 0.334, 0.5656], ["C", 0.1667, 0.5, 0.5511], ["C", 0.3333, 0.8333, 0.5511], ["C", 0.1667, 1.0, 0.5511], ["C", 0.3333, 0.3333, 0.5511], ["C", 0.5, 0.6667, 0.5511], ["C", 0.5, 0.1667, 0.5511], ["C", 0.6667, 0.5, 0.5511], ["C", 0.8333, 0.8333, 0.5511], ["C", 0.6667, 1.0, 0.5511], ["C", 0.8333, 0.3333, 0.5511], ["C", 0.0, 0.6667, 0.5511], ["C", 0.0, 0.1667, 0.5511], ["Si", 0.1667, 0.5, 0.5081], ["Si", 0.3333, 0.8333, 0.5081], ["Si", 0.1667, 1.0, 0.5081], ["Si", 0.3333, 0.3333, 0.5081], ["Si", 0.5, 0.6667, 0.5081], ["Si", 0.5, 0.1667, 0.5081], ["Si", 0.6667, 0.5, 0.5081], ["Si", 0.8333, 0.8333, 0.5081], ["Si", 0.6667, 1.0, 0.5081], ["Si", 0.8333, 0.3333, 0.5081], ["Si", 0.0, 0.6667, 0.5081], ["Si", 0.0, 0.1667, 0.5081], ["C", 0.1667, 0.6667, 0.4938], ["C", 0.3333, 0.0, 0.4938], ["C", 0.1667, 0.1667, 0.4938], ["C", 0.3333, 0.5, 0.4938], ["C", 0.5, 0.8333, 0.4938], ["C", 0.5, 0.3333, 0.4938], ["C", 0.6667, 0.6667, 0.4938], ["C", 0.8333, 0.0, 0.4938], ["C", 0.6667, 0.1667, 0.4938], ["C", 0.8333, 0.5, 0.4938], ["C", 0.0, 0.8333, 0.4938], ["C", 0.0, 0.3333, 0.4938], ["Si", 0.1667, 0.6667, 0.4509], ["Si", 0.3333, 0.0, 0.4509], ["Si", 0.1667, 0.1667, 0.4509], ["Si", 0.3333, 0.5, 0.4509], ["Si", 0.5, 0.8333, 0.4509], ["Si", 0.5, 0.3333, 0.4509], ["Si", 0.6667, 0.6667, 0.4509], ["Si", 0.8333, 0.0, 0.4509], ["Si", 0.6667, 0.1667, 0.4509], ["Si", 0.8333, 0.5, 0.4509], ["Si", 0.0, 0.8333, 0.4509], ["Si", 0.0, 0.3333, 0.4509], ["C", 1.0, 0.5, 0.4367], ["C", 0.1667, 0.8333, 0.4367], ["C", 0.0, 0.0, 0.4367], ["C", 0.1667, 0.3333, 0.4367], ["C", 0.3333, 0.6667, 0.4367], ["C", 0.3333, 0.1667, 0.4367], ["C", 0.5, 0.5, 0.4367], ["C", 0.6667, 0.8333, 0.4367], ["C", 0.5, 1.0, 0.4367], ["C", 0.6667, 0.3333, 0.4367], ["C", 0.8333, 0.6667, 0.4367], ["C", 0.8333, 0.1667, 0.4367], ["Si", 1.0, 0.5, 0.3937], ["Si", 0.1667, 0.8333, 0.3937], ["Si", 0.0, 0.0, 0.3937], ["Si", 0.1667, 0.3333, 0.3937], ["Si", 0.3333, 0.6667, 0.3937], ["Si", 0.3333, 0.1667, 0.3937], ["Si", 0.5, 0.5, 0.3937], ["Si", 0.6667, 0.8333, 0.3937], ["Si", 0.5, 1.0, 0.3937], ["Si", 0.6667, 0.3333, 0.3937], ["Si", 0.8333, 0.6667, 0.3937], ["Si", 0.8333, 0.1667, 0.3937], ["C", 0.1667, 0.6667, 0.3794], ["C", 0.3333, 0.0, 0.3794], ["C", 0.1667, 0.1667, 0.3794], ["C", 0.3333, 0.5, 0.3794], ["C", 0.5, 0.8333, 0.3794], ["C", 0.5, 0.3333, 0.3794], ["C", 0.6667, 0.6667, 0.3794], ["C", 0.8333, 0.0, 0.3794], ["C", 0.6667, 0.1667, 0.3794], ["C", 0.8333, 0.5, 0.3794], ["C", 0.0, 0.8333, 0.3794], ["C", 0.0, 0.3333, 0.3794], ["H", 0.1667, 0.6667, 0.3551], ["H", 0.3333, 0.0, 0.3551], ["H", 0.1667, 0.1667, 0.3551], ["H", 0.3333, 0.5, 0.3551], ["H", 0.5, 0.8333, 0.3551], ["H", 0.5, 0.3333, 0.3551], ["H", 0.6667, 0.6667, 0.3551], ["H", 0.8333, 0.0, 0.3551], ["H", 0.6667, 0.1667, 0.3551], ["H", 0.8333, 0.5, 0.3551], ["H", 0.0, 0.8333, 0.3551], ["H", 0.0, 0.3333, 0.3551], ["Si", 0.0026, 0.5017, 0.0009], ["Si", 0.1708, 0.8353, 0.0004], ["Si", 0.0015, 0.0016, 0.999], ["Si", 0.1684, 0.336, 0.9986], ["Si", 0.3355, 0.6693, 0.0002], ["Si", 0.3318, 0.1675, 0.9995], ["Si", 0.5031, 0.5048, 0.9997], ["Si", 0.6673, 0.8386, 0.9995], ["Si", 0.5029, 0.0057, 0.9997], ["Si", 0.6717, 0.3384, 0.0001], ["Si", 0.8365, 0.6693, 0.0011], ["Si", 0.8371, 0.1718, 0.9988], ["C", 0.1691, 0.6687, 0.0145], ["C", 0.3348, 0.0027, 0.0141], ["C", 0.1669, 0.1696, 0.0136], ["C", 0.3342, 0.5017, 0.0137], ["C", 0.5001, 0.8371, 0.0141], ["C", 0.5007, 0.3353, 0.0135], ["C", 0.6693, 0.6706, 0.0141], ["C", 0.8359, 0.0038, 0.0135], ["C", 0.6696, 0.1695, 0.0139], ["C", 0.8371, 0.5034, 0.0149], ["C", 0.004, 0.8364, 0.0141], ["C", 0.0037, 0.3362, 0.0141], ["Si", 0.1671, 0.667, 0.0574], ["Si", 0.3336, 0.0005, 0.0571], ["Si", 0.1665, 0.1674, 0.0568], ["Si", 0.3331, 0.4999, 0.0569], ["Si", 0.5, 0.8341, 0.057], ["Si", 0.4999, 0.3336, 0.0567], ["Si", 0.667, 0.6673, 0.057], ["Si", 0.8339, 0.0008, 0.0566], ["Si", 0.6672, 0.1668, 0.0569], ["Si", 0.8338, 0.5004, 0.0575], ["Si", 0.0008, 0.8341, 0.0571], ["Si", 0.0008, 0.3335, 0.057], ["C", 0.1667, 0.5, 0.0714], ["C", 0.3333, 0.8333, 0.0714], ["C", 0.1667, 1.0, 0.0714], ["C", 0.3333, 0.3333, 0.0714], ["C", 0.5, 0.6667, 0.0714], ["C", 0.5, 0.1667, 0.0714], ["C", 0.6667, 0.5, 0.0714], ["C", 0.8333, 0.8333, 0.0714], ["C", 0.6667, 1.0, 0.0714], ["C", 0.8333, 0.3333, 0.0714], ["C", 0.0, 0.6667, 0.0714], ["C", 0.0, 0.1667, 0.0714], ["Si", 0.1667, 0.5, 0.1144], ["Si", 0.3333, 0.8333, 0.1144], ["Si", 0.1667, 1.0, 0.1144], ["Si", 0.3333, 0.3333, 0.1144], ["Si", 0.5, 0.6667, 0.1144], ["Si", 0.5, 0.1667, 0.1144], ["Si", 0.6667, 0.5, 0.1144], ["Si", 0.8333, 0.8333, 0.1144], ["Si", 0.6667, 1.0, 0.1144], ["Si", 0.8333, 0.3333, 0.1144], ["Si", 0.0, 0.6667, 0.1144], ["Si", 0.0, 0.1667, 0.1144], ["C", 0.1667, 0.6667, 0.1287], ["C", 0.3333, 0.0, 0.1287], ["C", 0.1667, 0.1667, 0.1287], ["C", 0.3333, 0.5, 0.1287], ["C", 0.5, 0.8333, 0.1287], ["C", 0.5, 0.3333, 0.1287], ["C", 0.6667, 0.6667, 0.1287], ["C", 0.8333, 0.0, 0.1287], ["C", 0.6667, 0.1667, 0.1287], ["C", 0.8333, 0.5, 0.1287], ["C", 0.0, 0.8333, 0.1287], ["C", 0.0, 0.3333, 0.1287], ["Si", 0.1667, 0.6667, 0.1716], ["Si", 0.3333, 0.0, 0.1716], ["Si", 0.1667, 0.1667, 0.1716], ["Si", 0.3333, 0.5, 0.1716], ["Si", 0.5, 0.8333, 0.1716], ["Si", 0.5, 0.3333, 0.1716], ["Si", 0.6667, 0.6667, 0.1716], ["Si", 0.8333, 0.0, 0.1716], ["Si", 0.6667, 0.1667, 0.1716], ["Si", 0.8333, 0.5, 0.1716], ["Si", 0.0, 0.8333, 0.1716], ["Si", 0.0, 0.3333, 0.1716], ["C", 1.0, 0.5, 0.1857], ["C", 0.1667, 0.8333, 0.1857], ["C", 0.0, 0.0, 0.1857], ["C", 0.1667, 0.3333, 0.1857], ["C", 0.3333, 0.6667, 0.1857], ["C", 0.3333, 0.1667, 0.1857], ["C", 0.5, 0.5, 0.1857], ["C", 0.6667, 0.8333, 0.1857], ["C", 0.5, 1.0, 0.1857], ["C", 0.6667, 0.3333, 0.1857], ["C", 0.8333, 0.6667, 0.1857], ["C", 0.8333, 0.1667, 0.1857], ["Si", 1.0, 0.5, 0.2288], ["Si", 0.1667, 0.8333, 0.2288], ["Si", 0.0, 0.0, 0.2288], ["Si", 0.1667, 0.3333, 0.2288], ["Si", 0.3333, 0.6667, 0.2288], ["Si", 0.3333, 0.1667, 0.2288], ["Si", 0.5, 0.5, 0.2288], ["Si", 0.6667, 0.8333, 0.2288], ["Si", 0.5, 1.0, 0.2288], ["Si", 0.6667, 0.3333, 0.2288], ["Si", 0.8333, 0.6667, 0.2288], ["Si", 0.8333, 0.1667, 0.2288], ["C", 0.1667, 0.6667, 0.2431], ["C", 0.3333, 0.0, 0.2431], ["C", 0.1667, 0.1667, 0.2431], ["C", 0.3333, 0.5, 0.2431], ["C", 0.5, 0.8333, 0.2431], ["C", 0.5, 0.3333, 0.2431], ["C", 0.6667, 0.6667, 0.2431], ["C", 0.8333, 0.0, 0.2431], ["C", 0.6667, 0.1667, 0.2431], ["C", 0.8333, 0.5, 0.2431], ["C", 0.0, 0.8333, 0.2431], ["C", 0.0, 0.3333, 0.2431], ["H", 0.1667, 0.6667, 0.2674], ["H", 0.3333, 0.0, 0.2674], ["H", 0.1667, 0.1667, 0.2674], ["H", 0.3333, 0.5, 0.2674], ["H", 0.5, 0.8333, 0.2674], ["H", 0.5, 0.3333, 0.2674], ["H", 0.6667, 0.6667, 0.2674], ["H", 0.8333, 0.0, 0.2674], ["H", 0.6667, 0.1667, 0.2674], ["H", 0.8333, 0.5, 0.2674], ["H", 0.0, 0.8333, 0.2674], ["H", 0.0, 0.3333, 0.2674], ["O", 0.9633, 0.8193, 0.7069], ["O", 0.3968, 0.7253, 0.9067], ["Dy", 0.3745, 0.5185, 0.6926], ["Hf", 0.1818, 0.26, 0.7524], ["O", 0.6593, 0.9138, 0.7819], ["Hf", 0.8218, 0.082, 0.8732], ["O", 0.5033, 0.5185, 0.9626], ["O", 0.9706, 0.5024, 0.9078], ["O", 0.2778, 0.8207, 0.8464], ["O", 0.2255, 0.8115, 0.7716], ["O", 0.8175, 0.9062, 0.8936], ["O", 0.3775, 0.3899, 0.7351], ["O", 0.8688, 0.6296, 0.847], ["O", 0.839, 0.1802, 0.6607], ["Hf", 0.1411, 0.0106, 0.6889], ["O", 0.8536, 0.1946, 0.9622], ["O", 0.663, 0.8328, 0.6587], ["O", 0.4898, 0.2457, 0.7686], ["O", 0.8431, 0.2336, 0.7188], ["O", 0.4651, 0.0344, 0.7996], ["Hf", 0.7431, 0.6461, 0.8118], ["Dy", 0.519, 0.2269, 0.9325], ["O", 0.8801, 0.6958, 0.905], ["Hf", 0.9495, 0.3236, 0.8091], ["Hf", 0.3624, 0.5273, 0.9311], ["O", 0.9503, 0.1647, 0.836], ["O", 0.7148, 0.4627, 0.7926], ["O", 0.5353, 0.5057, 0.8308], ["Dy", 0.494, 0.8701, 0.8213], ["O", 0.63, 0.9916, 0.8564], ["Hf", 0.9777, 0.3279, 0.9292], ["O", 0.1307, 0.998, 0.8943], ["O", 0.2866, 0.9988, 0.7158], ["O", 0.4936, 0.0116, 0.9621], ["O", 0.6595, 0.3384, 0.6587], ["Hf", 0.7492, 0.0928, 0.7534], ["Hf", 0.1967, 0.6209, 0.751], ["O", 0.9878, 0.4943, 0.6622], ["O", 0.3578, 0.6217, 0.8425], ["O", 0.2073, 0.3626, 0.7943], ["Hf", 0.7795, 0.8127, 0.6907], ["O", 0.0085, 0.1752, 0.9091], ["Dy", 0.4762, 0.4025, 0.8742], ["Dy", 0.6127, 0.4574, 0.746], ["O", 0.156, 0.8393, 0.6614], ["O", 0.1462, 0.4234, 0.7251], ["Hf", 0.9345, 0.8373, 0.8706], ["O", 0.7782, 0.4677, 0.7156], ["Hf", 0.3891, 0.53, 0.8066], ["Hf", 0.8337, 0.4389, 0.8727], ["O", 0.5035, 0.0075, 0.6607], ["O", 0.961, 0.1687, 0.7727], ["Hf", 0.353, 0.0306, 0.7598], ["Hf", 0.0023, 0.6652, 0.9357], ["Dy", 0.7184, 0.7353, 0.9307], ["O", 0.6619, 0.8423, 0.9632], ["Hf", 0.5942, 0.2508, 0.8084], ["O", 0.9728, 0.9848, 0.6599], ["Dy", 0.6589, 0.1955, 0.69], ["O", 0.0507, 0.5161, 0.7843], ["O", 0.0067, 0.5052, 0.9631], ["O", 0.1764, 0.8221, 0.9621], ["O", 0.5465, 0.0457, 0.7345], ["O", 0.335, 0.6705, 0.9623], ["O", 0.8177, 0.2458, 0.8956], ["O", 0.3835, 0.6812, 0.7803], ["O", 0.1226, 0.6737, 0.715], ["O", 0.6203, 0.6482, 0.716], ["O", 0.0458, 0.5071, 0.8461], ["Dy", 0.0786, 0.7151, 0.8117], ["O", 0.7759, 0.3085, 0.8368], ["O", 0.6809, 0.3471, 0.9637], ["O", 0.3387, 0.3023, 0.9133], ["O", 0.1844, 0.4609, 0.9043], ["O", 0.0845, 0.1531, 0.7108], ["O", 0.0117, 0.0015, 0.962], ["O", 0.171, 0.3397, 0.9599], ["O", 0.4306, 0.192, 0.8458], ["O", 0.741, 0.9244, 0.7246], ["O", 0.2969, 0.147, 0.6603], ["O", 0.8103, 0.8427, 0.8352], ["O", 0.321, 0.1585, 0.9622], ["Hf", 0.0121, 0.2804, 0.6919], ["Hf", 0.2913, 0.0023, 0.8654], ["O", 0.497, 0.4988, 0.6587], ["O", 0.5865, 0.6181, 0.7779], ["O", 0.7581, 0.2316, 0.7851], ["O", 0.1717, 0.3515, 0.6602], ["Hf", 0.2187, 0.6247, 0.8753], ["Dy", 0.3384, 0.8395, 0.6909], ["Dy", 0.9848, 0.9989, 0.8023], ["O", 0.6454, 0.3789, 0.8929], ["O", 0.3929, 0.7089, 0.7229], ["O", 0.5319, 0.5843, 0.9039], ["O", 0.4088, 0.0253, 0.9041], ["Hf", 0.9379, 0.6154, 0.6918], ["O", 0.9237, 0.7728, 0.7886], ["O", 0.3333, 0.6691, 0.6606], ["O", 0.8243, 0.6711, 0.6601], ["Hf", 0.5688, 0.7584, 0.749], ["Hf", 0.3563, 0.852, 0.9324], ["Hf", 0.1484, 0.1335, 0.9294], ["O", 0.1879, 0.0868, 0.7695], ["O", 0.8485, 0.6736, 0.9636], ["O", 0.1025, 0.9308, 0.8377], ["O", 0.1741, 0.7606, 0.9045]]}, "structure_after_r2scan": {"lattice_angstrom": [[9.228, 5.328, 0.0], [-9.228, 5.328, 0.0], [0.0, 0.0, 44.026]], "sites_fractional": [["Si", 0.9956, 0.4984, 0.6232], ["Si", 0.1637, 0.8322, 0.6229], ["Si", 0.9922, 0.9971, 0.6224], ["Si", 0.1668, 0.3355, 0.6223], ["Si", 0.3314, 0.6643, 0.6231], ["Si", 0.3267, 0.1634, 0.6235], ["Si", 0.4983, 0.4975, 0.6223], ["Si", 0.6625, 0.8312, 0.6219], ["Si", 0.4996, 0.0006, 0.6229], ["Si", 0.6619, 0.3332, 0.6222], ["Si", 0.8278, 0.6637, 0.622], ["Si", 0.8323, 0.1676, 0.6225], ["C", 0.1641, 0.6655, 0.6093], ["C", 0.3313, 0.9987, 0.609], ["C", 0.1613, 0.1653, 0.6089], ["C", 0.3319, 0.4998, 0.6081], ["C", 0.4968, 0.8325, 0.6087], ["C", 0.494, 0.3292, 0.6083], ["C", 0.6641, 0.6656, 0.6078], ["C", 0.8292, 0.9997, 0.6083], ["C", 0.6656, 0.1664, 0.6085], ["C", 0.8307, 0.4994, 0.6081], ["C", 0.9971, 0.8323, 0.6088], ["C", 0.999, 0.3339, 0.6088], ["Si", 0.1662, 0.6665, 0.5658], ["Si", 0.3331, 0.9998, 0.5657], ["Si", 0.1657, 0.1665, 0.5656], ["Si", 0.3331, 0.5, 0.5654], ["Si", 0.4993, 0.8331, 0.5655], ["Si", 0.4985, 0.3321, 0.5655], ["Si", 0.6662, 0.6663, 0.5652], ["Si", 0.8326, 0.0001, 0.5653], ["Si", 0.6664, 0.1663, 0.5655], ["Si", 0.833, 0.5, 0.5654], ["Si", 0.9996, 0.8331, 0.5655], ["Si", 0.9998, 0.3336, 0.5655], ["C", 0.1667, 0.5, 0.5511], ["C", 0.3333, 0.8333, 0.5511], ["C", 0.1667, 1.0, 0.5511], ["C", 0.3333, 0.3333, 0.5511], ["C", 0.5, 0.6667, 0.5511], ["C", 0.5, 0.1667, 0.5511], ["C", 0.6667, 0.5, 0.5511], ["C", 0.8333, 0.8333, 0.5511], ["C", 0.6667, 1.0, 0.5511], ["C", 0.8333, 0.3333, 0.5511], ["C", 0.0, 0.6667, 0.5511], ["C", 0.0, 0.1667, 0.5511], ["Si", 0.1667, 0.5, 0.5081], ["Si", 0.3333, 0.8333, 0.5081], ["Si", 0.1667, 1.0, 0.5081], ["Si", 0.3333, 0.3333, 0.5081], ["Si", 0.5, 0.6667, 0.5081], ["Si", 0.5, 0.1667, 0.5081], ["Si", 0.6667, 0.5, 0.5081], ["Si", 0.8333, 0.8333, 0.5081], ["Si", 0.6667, 1.0, 0.5081], ["Si", 0.8333, 0.3333, 0.5081], ["Si", 0.0, 0.6667, 0.5081], ["Si", 0.0, 0.1667, 0.5081], ["C", 0.1667, 0.6667, 0.4938], ["C", 0.3333, 0.0, 0.4938], ["C", 0.1667, 0.1667, 0.4938], ["C", 0.3333, 0.5, 0.4938], ["C", 0.5, 0.8333, 0.4938], ["C", 0.5, 0.3333, 0.4938], ["C", 0.6667, 0.6667, 0.4938], ["C", 0.8333, 0.0, 0.4938], ["C", 0.6667, 0.1667, 0.4938], ["C", 0.8333, 0.5, 0.4938], ["C", 0.0, 0.8333, 0.4938], ["C", 0.0, 0.3333, 0.4938], ["Si", 0.1667, 0.6667, 0.4509], ["Si", 0.3333, 0.0, 0.4509], ["Si", 0.1667, 0.1667, 0.4509], ["Si", 0.3333, 0.5, 0.4509], ["Si", 0.5, 0.8333, 0.4509], ["Si", 0.5, 0.3333, 0.4509], ["Si", 0.6667, 0.6667, 0.4509], ["Si", 0.8333, 0.0, 0.4509], ["Si", 0.6667, 0.1667, 0.4509], ["Si", 0.8333, 0.5, 0.4509], ["Si", 0.0, 0.8333, 0.4509], ["Si", 0.0, 0.3333, 0.4509], ["C", 1.0, 0.5, 0.4367], ["C", 0.1667, 0.8333, 0.4367], ["C", 0.0, 0.0, 0.4367], ["C", 0.1667, 0.3333, 0.4367], ["C", 0.3333, 0.6667, 0.4367], ["C", 0.3333, 0.1667, 0.4367], ["C", 0.5, 0.5, 0.4367], ["C", 0.6667, 0.8333, 0.4367], ["C", 0.5, 1.0, 0.4367], ["C", 0.6667, 0.3333, 0.4367], ["C", 0.8333, 0.6667, 0.4367], ["C", 0.8333, 0.1667, 0.4367], ["Si", 1.0, 0.5, 0.3937], ["Si", 0.1667, 0.8333, 0.3937], ["Si", 0.0, 0.0, 0.3937], ["Si", 0.1667, 0.3333, 0.3937], ["Si", 0.3333, 0.6667, 0.3937], ["Si", 0.3333, 0.1667, 0.3937], ["Si", 0.5, 0.5, 0.3937], ["Si", 0.6667, 0.8333, 0.3937], ["Si", 0.5, 1.0, 0.3937], ["Si", 0.6667, 0.3333, 0.3937], ["Si", 0.8333, 0.6667, 0.3937], ["Si", 0.8333, 0.1667, 0.3937], ["C", 0.1667, 0.6667, 0.3794], ["C", 0.3333, 0.0, 0.3794], ["C", 0.1667, 0.1667, 0.3794], ["C", 0.3333, 0.5, 0.3794], ["C", 0.5, 0.8333, 0.3794], ["C", 0.5, 0.3333, 0.3794], ["C", 0.6667, 0.6667, 0.3794], ["C", 0.8333, 0.0, 0.3794], ["C", 0.6667, 0.1667, 0.3794], ["C", 0.8333, 0.5, 0.3794], ["C", 0.0, 0.8333, 0.3794], ["C", 0.0, 0.3333, 0.3794], ["H", 0.1667, 0.6667, 0.3551], ["H", 0.3333, 0.0, 0.3551], ["H", 0.1667, 0.1667, 0.3551], ["H", 0.3333, 0.5, 0.3551], ["H", 0.5, 0.8333, 0.3551], ["H", 0.5, 0.3333, 0.3551], ["H", 0.6667, 0.6667, 0.3551], ["H", 0.8333, 0.0, 0.3551], ["H", 0.6667, 0.1667, 0.3551], ["H", 0.8333, 0.5, 0.3551], ["H", 0.0, 0.8333, 0.3551], ["H", 0.0, 0.3333, 0.3551], ["Si", 0.0029, 0.499, 0.0012], ["Si", 0.171, 0.8326, 0.0003], ["Si", 0.0019, 0.9991, 0.9991], ["Si", 0.169, 0.3339, 0.9987], ["Si", 0.3359, 0.6667, 0.0003], ["Si", 0.3321, 0.1649, 0.9997], ["Si", 0.504, 0.5022, 0.9999], ["Si", 0.6682, 0.8362, 0.9992], ["Si", 0.5031, 0.0031, 0.9996], ["Si", 0.6715, 0.3356, 0.9999], ["Si", 0.8374, 0.6668, 0.001], ["Si", 0.8374, 0.1692, 0.9989], ["C", 0.1695, 0.6666, 0.0145], ["C", 0.335, 0.0002, 0.014], ["C", 0.1674, 0.1674, 0.0135], ["C", 0.3351, 0.4998, 0.0137], ["C", 0.5011, 0.835, 0.0138], ["C", 0.501, 0.333, 0.0135], ["C", 0.6704, 0.6687, 0.014], ["C", 0.8362, 0.0014, 0.0133], ["C", 0.6698, 0.1673, 0.0137], ["C", 0.8369, 0.5008, 0.0148], ["C", 0.0044, 0.8342, 0.0139], ["C", 0.0039, 0.3337, 0.0141], ["Si", 0.1672, 0.6667, 0.0573], ["Si", 0.3335, 0.9999, 0.0571], ["Si", 0.1665, 0.167, 0.0568], ["Si", 0.3332, 0.4995, 0.0569], ["Si", 0.5002, 0.8338, 0.0569], ["Si", 0.4999, 0.3331, 0.0567], ["Si", 0.6673, 0.667, 0.057], ["Si", 0.8338, 0.0004, 0.0565], ["Si", 0.6672, 0.1664, 0.0568], ["Si", 0.8337, 0.4999, 0.0574], ["Si", 0.0009, 0.8337, 0.0571], ["Si", 0.0008, 0.3331, 0.057], ["C", 0.1667, 0.5, 0.0714], ["C", 0.3333, 0.8333, 0.0714], ["C", 0.1667, 1.0, 0.0714], ["C", 0.3333, 0.3333, 0.0714], ["C", 0.5, 0.6667, 0.0714], ["C", 0.5, 0.1667, 0.0714], ["C", 0.6667, 0.5, 0.0714], ["C", 0.8333, 0.8333, 0.0714], ["C", 0.6667, 1.0, 0.0714], ["C", 0.8333, 0.3333, 0.0714], ["C", 0.0, 0.6667, 0.0714], ["C", 0.0, 0.1667, 0.0714], ["Si", 0.1667, 0.5, 0.1144], ["Si", 0.3333, 0.8333, 0.1144], ["Si", 0.1667, 1.0, 0.1144], ["Si", 0.3333, 0.3333, 0.1144], ["Si", 0.5, 0.6667, 0.1144], ["Si", 0.5, 0.1667, 0.1144], ["Si", 0.6667, 0.5, 0.1144], ["Si", 0.8333, 0.8333, 0.1144], ["Si", 0.6667, 1.0, 0.1144], ["Si", 0.8333, 0.3333, 0.1144], ["Si", 0.0, 0.6667, 0.1144], ["Si", 0.0, 0.1667, 0.1144], ["C", 0.1667, 0.6667, 0.1287], ["C", 0.3333, 0.0, 0.1287], ["C", 0.1667, 0.1667, 0.1287], ["C", 0.3333, 0.5, 0.1287], ["C", 0.5, 0.8333, 0.1287], ["C", 0.5, 0.3333, 0.1287], ["C", 0.6667, 0.6667, 0.1287], ["C", 0.8333, 0.0, 0.1287], ["C", 0.6667, 0.1667, 0.1287], ["C", 0.8333, 0.5, 0.1287], ["C", 0.0, 0.8333, 0.1287], ["C", 0.0, 0.3333, 0.1287], ["Si", 0.1667, 0.6667, 0.1716], ["Si", 0.3333, 0.0, 0.1716], ["Si", 0.1667, 0.1667, 0.1716], ["Si", 0.3333, 0.5, 0.1716], ["Si", 0.5, 0.8333, 0.1716], ["Si", 0.5, 0.3333, 0.1716], ["Si", 0.6667, 0.6667, 0.1716], ["Si", 0.8333, 0.0, 0.1716], ["Si", 0.6667, 0.1667, 0.1716], ["Si", 0.8333, 0.5, 0.1716], ["Si", 0.0, 0.8333, 0.1716], ["Si", 0.0, 0.3333, 0.1716], ["C", 1.0, 0.5, 0.1857], ["C", 0.1667, 0.8333, 0.1857], ["C", 0.0, 0.0, 0.1857], ["C", 0.1667, 0.3333, 0.1857], ["C", 0.3333, 0.6667, 0.1857], ["C", 0.3333, 0.1667, 0.1857], ["C", 0.5, 0.5, 0.1857], ["C", 0.6667, 0.8333, 0.1857], ["C", 0.5, 1.0, 0.1857], ["C", 0.6667, 0.3333, 0.1857], ["C", 0.8333, 0.6667, 0.1857], ["C", 0.8333, 0.1667, 0.1857], ["Si", 1.0, 0.5, 0.2288], ["Si", 0.1667, 0.8333, 0.2288], ["Si", 0.0, 0.0, 0.2288], ["Si", 0.1667, 0.3333, 0.2288], ["Si", 0.3333, 0.6667, 0.2288], ["Si", 0.3333, 0.1667, 0.2288], ["Si", 0.5, 0.5, 0.2288], ["Si", 0.6667, 0.8333, 0.2288], ["Si", 0.5, 1.0, 0.2288], ["Si", 0.6667, 0.3333, 0.2288], ["Si", 0.8333, 0.6667, 0.2288], ["Si", 0.8333, 0.1667, 0.2288], ["C", 0.1667, 0.6667, 0.2431], ["C", 0.3333, 0.0, 0.2431], ["C", 0.1667, 0.1667, 0.2431], ["C", 0.3333, 0.5, 0.2431], ["C", 0.5, 0.8333, 0.2431], ["C", 0.5, 0.3333, 0.2431], ["C", 0.6667, 0.6667, 0.2431], ["C", 0.8333, 0.0, 0.2431], ["C", 0.6667, 0.1667, 0.2431], ["C", 0.8333, 0.5, 0.2431], ["C", 0.0, 0.8333, 0.2431], ["C", 0.0, 0.3333, 0.2431], ["H", 0.1667, 0.6667, 0.2674], ["H", 0.3333, 0.0, 0.2674], ["H", 0.1667, 0.1667, 0.2674], ["H", 0.3333, 0.5, 0.2674], ["H", 0.5, 0.8333, 0.2674], ["H", 0.5, 0.3333, 0.2674], ["H", 0.6667, 0.6667, 0.2674], ["H", 0.8333, 0.0, 0.2674], ["H", 0.6667, 0.1667, 0.2674], ["H", 0.8333, 0.5, 0.2674], ["H", 0.0, 0.8333, 0.2674], ["H", 0.0, 0.3333, 0.2674], ["O", 0.9636, 0.8077, 0.7063], ["O", 0.4042, 0.7197, 0.9066], ["Dy", 0.3701, 0.5062, 0.6923], ["Hf", 0.1853, 0.2455, 0.7534], ["O", 0.6598, 0.8995, 0.7817], ["Hf", 0.827, 0.0728, 0.8735], ["O", 0.5055, 0.5144, 0.9627], ["O", 0.9709, 0.491, 0.9085], ["O", 0.2847, 0.8098, 0.8463], ["O", 0.2308, 0.7962, 0.7715], ["O", 0.823, 0.8966, 0.8932], ["O", 0.3796, 0.3799, 0.736], ["O", 0.8727, 0.6145, 0.8469], ["O", 0.8411, 0.1766, 0.6605], ["Hf", 0.1447, 0.9974, 0.6883], ["O", 0.8536, 0.1888, 0.9621], ["O", 0.6661, 0.8291, 0.659], ["O", 0.4936, 0.2326, 0.7686], ["O", 0.8456, 0.2172, 0.7186], ["O", 0.4702, 0.0214, 0.7998], ["Hf", 0.749, 0.6299, 0.8116], ["Dy", 0.5162, 0.2181, 0.9326], ["O", 0.8811, 0.684, 0.9048], ["Hf", 0.9514, 0.309, 0.8092], ["Hf", 0.3657, 0.5225, 0.9316], ["O", 0.9538, 0.1502, 0.836], ["O", 0.723, 0.4493, 0.7914], ["O", 0.5393, 0.4828, 0.8293], ["Dy", 0.5003, 0.8561, 0.8212], ["O", 0.6362, 0.9806, 0.856], ["Hf", 0.9828, 0.3206, 0.9299], ["O", 0.1327, 0.9858, 0.8941], ["O", 0.2883, 0.988, 0.7161], ["O", 0.4934, 0.0071, 0.9619], ["O", 0.6604, 0.3339, 0.6585], ["Hf", 0.7508, 0.0788, 0.7533], ["Hf", 0.1966, 0.6054, 0.7503], ["O", 0.9876, 0.4972, 0.6607], ["O", 0.3671, 0.6086, 0.8424], ["O", 0.2109, 0.346, 0.7955], ["Hf", 0.7787, 0.7998, 0.6904], ["O", 0.0127, 0.1675, 0.9094], ["Dy", 0.4781, 0.3932, 0.8744], ["Dy", 0.6157, 0.4449, 0.7461], ["O", 0.1612, 0.8338, 0.6612], ["O", 0.1452, 0.4051, 0.7247], ["Hf", 0.937, 0.8239, 0.8705], ["O", 0.7784, 0.4511, 0.7148], ["Hf", 0.394, 0.5144, 0.8063], ["Hf", 0.8365, 0.4249, 0.8733], ["O", 0.5046, 0.0039, 0.6608], ["O", 0.9635, 0.1536, 0.7727], ["Hf", 0.3568, 0.0167, 0.76], ["Hf", 0.0037, 0.6563, 0.936], ["Dy", 0.7208, 0.7276, 0.9308], ["O", 0.6631, 0.8366, 0.9626], ["Hf", 0.5975, 0.2383, 0.8084], ["O", 0.9769, 0.9861, 0.6604], ["Dy", 0.6653, 0.1923, 0.6896], ["O", 0.0531, 0.4997, 0.784], ["O", 0.0083, 0.5003, 0.9635], ["O", 0.177, 0.8176, 0.9618], ["O", 0.5473, 0.0314, 0.7341], ["O", 0.3358, 0.6655, 0.9623], ["O", 0.8229, 0.2362, 0.8952], ["O", 0.3844, 0.6614, 0.7796], ["O", 0.1234, 0.6607, 0.7147], ["O", 0.6211, 0.6349, 0.7158], ["O", 0.0527, 0.498, 0.8463], ["Dy", 0.0837, 0.6993, 0.812], ["O", 0.7805, 0.2975, 0.8366], ["O", 0.6781, 0.3417, 0.9634], ["O", 0.3405, 0.2903, 0.9131], ["O", 0.1902, 0.4527, 0.9039], ["O", 0.0899, 0.1353, 0.7123], ["O", 0.0123, 0.9971, 0.9619], ["O", 0.1725, 0.3378, 0.9599], ["O", 0.4339, 0.179, 0.8458], ["O", 0.7425, 0.911, 0.7247], ["O", 0.2973, 0.1419, 0.6604], ["O", 0.8121, 0.8255, 0.8346], ["O", 0.3213, 0.1542, 0.9622], ["Hf", 0.0126, 0.2535, 0.6925], ["Hf", 0.2953, 0.9907, 0.8653], ["O", 0.4984, 0.4963, 0.6586], ["O", 0.5942, 0.6079, 0.778], ["O", 0.7602, 0.2155, 0.7854], ["O", 0.1694, 0.3441, 0.6604], ["Hf", 0.2286, 0.617, 0.8752], ["Dy", 0.3444, 0.8328, 0.6911], ["Dy", 0.9883, 0.9826, 0.8023], ["O", 0.6465, 0.3673, 0.8922], ["O", 0.3932, 0.6953, 0.7226], ["O", 0.535, 0.5745, 0.9041], ["O", 0.4108, 0.0154, 0.9038], ["Hf", 0.9378, 0.6045, 0.6917], ["O", 0.9299, 0.7571, 0.7884], ["O", 0.3337, 0.663, 0.6605], ["O", 0.8249, 0.6638, 0.6599], ["Hf", 0.57, 0.7435, 0.7488], ["Hf", 0.3582, 0.8435, 0.9327], ["Hf", 0.1499, 0.1213, 0.9292], ["O", 0.1935, 0.0741, 0.7706], ["O", 0.8509, 0.6693, 0.9634], ["O", 0.1057, 0.9154, 0.8375], ["O", 0.1769, 0.7465, 0.9046]]}, "definitions": "The barrier for holes is the channel's valence edge less the insulator's, and that for electrons is the insulator's conduction edge less the channel's. By our own rule, the glass's valence edge passes over one filled level for every 20 anions, which in oxides usually puts it 0.2 to 0.7 eV under the highest, and with nitrogen can put it further. Its conduction edge passes over up to as many empty levels that are spread over fewer than ten atoms.", "run_times": ["r²SCAN and HSE06 on the channel's crystal in our DFT code (8 atoms): 8 s on 16 vCPUs (Intel Xeon).", "melt, quench and vibrations of the glass with PET-MAD, 6 runs (97 atoms): 1,526 to 1,654 s each on 4 vCPUs (AMD EPYC).", "r²SCAN relaxation of the glass in our DFT code, 6 runs (97 atoms): 229 to 455 s each on 16 vCPUs (Intel Xeon).", "levels of the glass in our DFT code, once with HSE06 and twice with dielectric-dependent PBE0, 6 runs (97 atoms): 571 to 974 s each on 16 vCPUs (Intel Xeon).", "melt and quench of the insulator on the channel with PET-MAD, 10 runs (274 atoms): 1,124 to 3,062 s each on 16 vCPUs (AMD EPYC).", "r²SCAN relaxation of the stack in our DFT code, 10 runs (370 atoms): 253 to 727 s each on 16 vCPUs (Intel Xeon)."]}